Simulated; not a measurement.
{"formula": "CsCdAlSb2", "space_group": "Cmme", "property": "orbital make-up of the electronic states", "method": {"name": "r²SCAN+rVV10, with Löwdin's projections of the states", "program": "our DFT code", "known_error": "In our tests on 61 crystals, our DFT code and VASP agreed within 0.05 eV on a centre and 1 point on a share nine times in ten, but another choice of orbitals often changes a share by 10 to 60% of itself, and typically moves a centre by 0.1 eV, or by 0.3 for an early metal's d and 0.7 for a metal's p."}, "notes": ["Our DFT code projects the states on free atoms' orbitals, made orthogonal by Löwdin's method, and our own script averages over energy, so counts and shares are approximate.", "A shell's centre is the mean energy of the middle 80% of its filled states, over all its element's atoms, and its marks are the means around their 10% and 90% points. Its count includes its share of the bonds, so a formally empty shell has one too.", "In our tests against measurement (in arXiv:1505.05245 and arXiv:2007.11150), r²SCAN put the d states of Zn and Cd 1.6 to 3.2 eV too high.", "Energies are from the valence-band top, and states are counted down to −17 eV. A shell may have gaps between its marks, so its centre is a mean and needn't be a level. Weight in a distant band can pull a mark far out, and the centre too.", "The shares of the highest filled and the lowest empty state are means over any states that are degenerate with them. Those within 0.3 eV can differ, since a flatter band nearby can outweigh that state.", "The empty d shell of Cs isn't projected on, so the other atoms' shares take in part of that weight.", "These states are calculated without spin–orbit coupling, which would split Cs 5p and Sb 5p.", "The remaining notes are on the crystal's structure and ground state.", "Without spin–orbit coupling, a narrow gap in r²SCAN+rVV10 of a compound of Sb, Te, Hg or Tl can be too wide as well as too narrow."], "caution": "Some of these results are doubtful; see the notes after them.", "structure": {"cell": {"a": 6.469, "b": 15.778, "c": 6.95}, "sites": [["Cs", "4g", 0, 0.25, 0.2304], ["Cd", "4c", 0, 0, 0], ["Al", "4b", 0.25, 0, 0.5], ["Sb", "8m", 0, 0.1077, 0.701]], "relaxed_in": "r²SCAN+rVV10", "starting_structure": "a calculated one from the Alexandria database"}, "values": {"filled_shells": {"Cs 5p": {"electrons_per_atom": 6.0, "centre_eV": -9.4, "lower_mark_eV": -9.7, "upper_mark_eV": -9.0}, "Cd 4d": {"electrons_per_atom": 10.0, "centre_eV": -9.11, "lower_mark_eV": -9.7, "upper_mark_eV": -8.7}, "Al 3p": {"electrons_per_atom": 2.0, "centre_eV": null, "lower_mark_eV": null, "upper_mark_eV": -1.2}, "Sb 5s": {"electrons_per_atom": 1.7, "centre_eV": -8.62, "lower_mark_eV": -10.4, "upper_mark_eV": -3.8}, "Sb 5p": {"electrons_per_atom": 4.0, "centre_eV": -1.95, "lower_mark_eV": -4.5, "upper_mark_eV": -0.5}}, "shares_within_0.3_eV_of_the_valence_band_top_percent": {"Sb 5p": 93, "Al 3p": 3, "the rest": 4}, "shares_within_0.3_eV_of_the_conduction_band_bottom_percent": {"Sb 5p": 14, "Al 3p": 3, "Sb 5s": 1, "the rest": 82}, "shares_of_the_highest_filled_state_percent": {"Sb 5p": 95, "Al 3p": 3, "the rest": 3}, "shares_of_the_lowest_empty_state_percent": {"Sb 5p": 13, "the rest": 87}}, "ground_state": {"method": "r²SCAN+rVV10", "program": "our DFT code", "energy_above_hull_meV_per_atom": 60, "magnetic_order": "none"}, "notes_on_the_results": {"notes": ["Part of Al 3p lies far down, among the s bands, which pull its lower mark down to −9.5 eV, and can pull its centre too, which comes out at −4.13 eV, so neither is given as a value.", "The highest energy at which Cs 5p holds most of the states is −9.27 eV, with no empty range between that and the next filled states.", "The rest of the states lies in shells that aren't named, such as most elements' outer s, or in no orbital, as between the atoms. At the conduction-band bottom it is so large that the named shells are a poor description. Most metals' empty p shells aren't projected on, so their neighbours' counts and shares take in part of that weight."]}, "run_times": {"this_property": ["Our DFT code, r²SCAN+rVV10 single point with density of states (10 atoms, 5×5×5 k-mesh, 800-point k-mesh for the density of states): 50 s on 16 vCPUs (Intel Xeon)."]}}